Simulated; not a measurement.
{"formula": "NbOsSb", "space_group": "F-43m", "property": "effective masses", "method": {"name": "r²SCAN without spin–orbit coupling or phonons, as the bare bands' conductivity masses, averaged over each edge's carriers at 300 K", "program": "The DFT code and BoltzTraP2 26.3.1", "known_error": "We have no test on the edges of a gap that may lie between d levels, whose masses depend strongly on the functional."}, "notes": ["The distance to the next band is the least at one k-point, among the states within 0.1 eV of the edge.", "Spin–orbit coupling on its heavy atoms can change the masses markedly.", "Spin–orbit coupling splits a degenerate valence top, and in our tests on nine cubic crystals made the holes' density-of-states mass 1.8 times lighter."], "caution": "Some of these results are doubtful; see the notes after them.", "structure": {"cell": {"a": 6.2}, "sites": [["Nb", "4a", 0, 0, 0], ["Os", "4c", 0.25, 0.25, 0.25], ["Sb", "4b", 0.5, 0.5, 0.5]], "relaxed_in": "r²SCAN", "starting_structure": "a calculated one from the Alexandria database"}, "values": {"electron_mass_mₑ": 0.32, "electron_density_of_states_mass_mₑ": 0.65, "effective_density_of_conduction_states_at_300_K_per_cm3": 1.3e+19, "conduction_bottom_at": "X", "distance_to_the_next_conduction_band_eV": 1.65, "hole_mass_mₑ": 0.57, "hole_density_of_states_mass_mₑ": 2.3, "effective_density_of_valence_states_at_300_K_per_cm3": 8.7e+19, "valence_top_at": "L", "distance_to_the_next_valence_band_eV": 0.0}, "ground_state": {"method": "r²SCAN", "program": "dft", "energy_above_hull_meV_per_atom": 0, "magnetic_order": "none"}, "notes_on_the_results": {"notes": ["Two bands meet at the valence top, to within 5 meV.", "The gap of these bands, 0.48 eV, is well under HSE06's with spin–orbit coupling, 0.89, but HSE06 can overstate the gaps of such compounds, so either may be the nearer.", "The remaining notes are on the crystal's structure and ground state.", "In r²SCAN, a gap as narrow as this crystal's is often half the real one, or less."]}, "run_times": {"this_property": ["r²SCAN single point with band energies, 6 runs (3 atoms, 7×7×7 k-mesh): from 3 s (bands at 137 k-points) to 14 s (bands at 320 k-points) on 4 vCPUs (AMD EPYC), summing to 63 s.", "BoltzTraP2, band interpolation and Boltzmann transport (3 atoms, 3 bands, 415 irreducible k-points): 41 s on 4 vCPUs (AMD EPYC).", "Together these used 6.9 vCPU-minutes."]}}